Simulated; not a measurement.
{"film": "silicon-rich hydrogenated amorphous silicon nitride (SiN:H) with 13% H", "guest": "Sr", "method": "Plane-wave PAW DFT in our DFT code, at Γ, in fixed periodic cells with one added atom of the guest. Many starts were proposed by a learned potential, and r²SCAN found every structure here, with a cutoff of 330 eV, coarse grids and a held total spin. Energies are single points at those structures, with a free spin and the program's search for lower electronic states, in r²SCAN, r²SCAN+rVV10 and PBEsol at 570 eV, and in HSE06 and DD-PBE0 at 510 eV. (The cutoffs are smooth, and the program's warnings quote their upper ends, 10% higher.) Another method may prefer another site, spin or path than r²SCAN's. DD-PBE0 is PBE0 with 1/ε∞ of exact exchange, here 0.25. A full shell with a wide gap was tested for a magnetic state only in r²SCAN. There is no spin–orbit coupling, and no thermal or zero-point term. A cell's highest filled and lowest empty Kohn–Sham levels are given where they lie at the guest, shifted for its images, which can put them outside the gap.", "cells": "The film is modelled by 5 periodic cells, with no surface, which were chosen from 12 for a low energy and a wide gap. Each was built from chosen groups, with no dangling bond, by Wooten, Winer and Weaire's bond switching on our own rough springs, at a chosen 2.6 g/cm³, so its chemistry is assumed, and a deposited film has more defects. The learned potential PET-MAD-S 1.6 then relaxed each, with or without a brief anneal, and kept whichever of 50 or more local disturbances lowered it, and r²SCAN+rVV10 relaxed it to zero stress. This record uses 2 of them.", "check_against_measurements": "We found no measured energy of solution or charge level to check these against. Ten ions' bonds in silica, two silicate glasses and As₂Se₃ were a mean of 3.7% from those in X-ray absorption, and mostly too long, which missed our mark of 3%. The measured ions have compensating charges nearby, which these lack, and six are in a glass of another composition.", "known_errors": "Cells scatter by a median 0.14 eV, and in 10 trials another seed's first search moved the stablest energy by a mean of 0.15 eV (each about 6% of a typical one), and at worst by 0.65 eV. In cells four times as large, 9 energies at charge +1 moved by a mean of 0.02 eV (about 1%), 16 at +2 by 0.10 eV (2%), and 10 at higher charges by 0.25 eV (5%), and at worst by 0.53 eV. About a tenth of charged sites have a potential that is centred away from the guest, and can be further off. VASP's r²SCAN, at the same structures, differed from 21 energies of solution by a mean of 0.04 eV (1.5%). A search twice as hard found a site over 0.1 eV lower for 16 of 81 charges, and ended that much higher for 3. Real films have rarer and deeper sites, and other defects, than a few small cells do, and their density may differ.", "film_alone": {"atoms_in_a_cell": {"Si": 52, "N": 56, "H": 16}, "density_g_per_cm3": 2.63, "r²SCAN_permittivity_at_Γ_as_a_median_of_three_cells": {"static": 7.06, "optical": 4.07}, "gap_at_Γ_eV": {"r²SCAN": 2.62, "r²SCAN+rVV10": 2.59, "PBEsol": 2.21, "HSE06": 3.29, "DD-PBE0": 4.03}, "flaws_summed_over_these_cells": {"Si with 3 bonds": 2}}, "definitions": "An energy of solution is that of moving one atom from its own crystal (fcc Sr, relaxed in each semilocal method on a dense mesh), or from the vacuum, to the lowest site found in a cell. Any electrons go to or from the middle of that method's gap. A real contact sets another Fermi level, and each eV higher adds the charge × 1 eV, so a negative energy needn't mean that the metal dissolves. A charge is the whole cell's, and needn't be the guest's oxidation state. Its images are corrected by Kumagai and Oba's scheme. Charges from 0 to +2 were tried. A learned potential relaxed over 100 starts in a cell, in its voids and its bonds, and at each charge r²SCAN relaxed the lowest few and some others. The guest replaces no atom, so a slow reaction with the film could end lower. A charge has values only if r²SCAN leaves no loose electron, hole or spin in the film in at least half of the cells, though the film's own bonds may take up or give a pair of electrons. A level under 0 or over the gap lies in a band. Two of the film's atoms count as bonded up to 0.33 Å over their covalent radii's sum, unless both are Si, Ge, B or P and they share two or more N, O or C neighbours. A bond is listed as broken or made only if their distance also changes by over 0.5 Å, and a metal's contacts with metals, Si or Ge aren't listed.", "stablest_charge_at_mid-gap": {"r²SCAN": "0", "r²SCAN+rVV10": "0", "PBEsol": "+2", "HSE06": "+2", "DD-PBE0": "+2"}, "its_mean_energy_of_solution_eV": {"from_its_crystal": {"r²SCAN": -1.23, "r²SCAN+rVV10": -1.48, "PBEsol": -1.2}, "from_the_free_atom": {"r²SCAN": -3.06, "r²SCAN+rVV10": -3.46, "PBEsol": -3.02, "HSE06": -2.62, "DD-PBE0": -2.65}}, "mean_charge_levels_over_the_valence_edge_eV": {"r²SCAN": {"+2/0": 1.27}, "r²SCAN+rVV10": {"+2/0": 1.26}, "PBEsol": {"+2/0": 1.14}, "HSE06": {"+2/0": 1.74}, "DD-PBE0": {"+2/0": 2.11}}, "methods_agree_on": {"the_stablest_charge": false, "the_sign_from_its_crystal": true, "the_sign_from_the_free_atom": true}, "by_charge": {"0": {"mean_from_its_crystal_eV": {"r²SCAN": -1.23, "r²SCAN+rVV10": -1.48, "PBEsol": -1.14}, "mean_from_the_free_atom_eV": {"r²SCAN": -3.06, "r²SCAN+rVV10": -3.46, "PBEsol": -2.95, "HSE06": -2.43, "DD-PBE0": -2.44}, "r²SCAN_lowest_sites": {"cell 1": {"from_its_crystal_eV": -1.06, "film's_bonds_changed": {"broken": {"Si–N": 1, "Si–H": 1}, "made": {"Si–H": 1}}, "neighbours_Å": "H 2.32, N 2.45, N 2.69, N 2.89, N 2.92, Si 3.10, Si 3.12", "cell's_moment_μB": 0, "atoms_within_3.6_Å_of_the_guest_xyz": "H 0.72 2.15 0.49; N -0.01 -1.55 -1.91; N -2.52 0.47 -0.80; N 2.58 -0.88 0.97; N -1.71 -0.44 2.33; Si 1.52 -2.23 1.53; Si -0.39 -1.68 2.59; N 0.38 1.26 2.96; Si 1.28 2.34 1.88; Si 1.24 -2.58 -1.60; H 1.30 0.28 -3.01; Si -2.93 1.57 0.58; N 1.30 -3.13 0.05; N -1.93 2.17 1.91; Si -1.43 -1.56 -2.80"}, "cell 2": {"from_its_crystal_eV": -1.39, "film's_bonds_changed": {"broken": {"Si–N": 1, "N–H": 1}, "made": {"Si–H": 1}}, "neighbours_Å": "H 2.39, N 2.46, H 2.47, N 2.74, N 3.12", "cell's_moment_μB": 0, "atoms_within_3.6_Å_of_the_guest_xyz": "H 2.21 -0.58 -0.68; N 0.83 2.09 0.99; H 0.88 -1.70 1.55; N -0.23 2.34 -1.39; H -1.22 2.09 -1.46; H -1.14 0.57 2.62; N -0.17 0.45 2.91; N -1.87 -1.96 -1.55; H -1.39 -2.33 1.64; Si 0.03 3.24 0.09; Si 0.69 1.96 2.64; N 0.13 -1.15 -3.26; Si 2.75 -0.84 -2.04"}}}, "+2": {"mean_from_its_crystal_eV": {"r²SCAN": -1.15, "r²SCAN+rVV10": -1.42, "PBEsol": -1.2}, "mean_from_the_free_atom_eV": {"r²SCAN": -2.98, "r²SCAN+rVV10": -3.4, "PBEsol": -3.02, "HSE06": -2.62, "DD-PBE0": -2.65}, "r²SCAN_lowest_sites": {"cell 1": {"from_its_crystal_eV": -1.3, "charge_correction_in_that_eV": 1.1, "film's_bonds_changed": "none", "neighbours_Å": "H 2.28, H 2.72, N 2.76, N 2.77, N 2.87, N 2.89, N 3.24", "cell's_moment_μB": 0, "atoms_within_3.6_Å_of_the_guest_xyz": "H 0.19 1.03 -2.02; H -1.54 2.08 0.83; N 0.07 -2.75 0.25; N 2.13 1.10 1.40; N -2.18 -1.72 -0.74; N 0.03 -1.71 -2.33; H -1.03 1.14 2.65; N 2.25 -1.59 1.70; Si -1.71 -1.56 -2.42; Si 0.71 -3.05 -1.38; Si -0.68 1.02 -3.22; N -2.08 0.10 -2.79; Si -1.64 -3.05 0.30; N 0.36 3.32 -1.05; Si 2.18 -0.16 2.77; Si 1.21 -2.98 1.59"}, "cell 2": {"from_its_crystal_eV": -0.99, "charge_correction_in_that_eV": 1.07, "film's_bonds_changed": "none", "neighbours_Å": "H 2.42, H 2.77, N 2.78, H 2.81, N 2.89, N 2.90", "cell's_moment_μB": 0, "atoms_within_3.6_Å_of_the_guest_xyz": "H 2.30 -0.29 -0.72; H 1.20 -2.03 1.46; N 1.06 2.39 0.95; H -0.88 0.81 2.54; N -0.06 2.50 -1.45; H -1.04 2.21 -1.54; H -1.20 -2.10 1.59; N -1.71 -1.72 -1.58; N 0.10 0.67 2.82; H 2.02 2.23 0.64; Si 0.12 3.48 -0.02; N 0.29 -0.94 -3.35; Si 0.85 2.26 2.65; Si 2.88 -0.62 -2.07"}}}}, "charges_with_no_value": {"+1": "In r²SCAN much of the spin lies in the film, away from the guest, in most or all of the cells."}, "doubts": ["Some of these results are doubtful; see the notes after them."], "notes_on_the_results": {"doubts": ["No lower charge than the stablest was tried.", "At charge 0 in cell 2, a site that was lower only by the film's own settling was passed over."]}, "run_times": ["the guest's starting places, by geometry alone, 2 runs: 11 s each on 4 vCPUs (AMD EPYC 9755).", "relaxations with a learned potential, and not DFT, 12 runs (125 atoms): 5 to 29 s each on one shared H100.", "relaxations at each charge, in r²SCAN at the searches' cutoff, in our DFT code, 2 runs (125 atoms): 51 to 58 s each on one H100.", "single points in r²SCAN, then r²SCAN+rVV10, then PBEsol, with the search for lower states, in our DFT code, 6 runs (124 to 125 atoms): 68 to 115 s each on 8 vCPUs (AMD EPYC, AMD EPYC 9755, Intel Xeon).", "single points in HSE06, then DD-PBE0, with the search for lower states, in our DFT code, 2 runs (124 atoms): 13 to 14 s each on one H200.", "relaxations of the film with the guest taken out, in r²SCAN at the searches' cutoff, in our DFT code, 4 runs (124 atoms): 128 to 239 s each on 4 vCPUs (AMD EPYC 9755).", "single points in r²SCAN, with the search for lower states, in our DFT code, 3 runs (124 atoms): 42 to 85 s each on 8 vCPUs (AMD EPYC 9755).", "single points in HSE06, then DD-PBE0, with the search for lower states, in our DFT code, 4 runs (125 atoms): 15 to 20 s each on one H100.", "relaxations at each charge, in r²SCAN at the searches' cutoff, in our DFT code (125 atoms): 40 s on 4 vCPUs (AMD EPYC 9755).", "the free atom in r²SCAN, in our DFT code (1 atoms): 42 s on 8 vCPUs (AMD EPYC).", "the free atom in r²SCAN+rVV10, in our DFT code (1 atoms): 44 s on 8 vCPUs (AMD EPYC).", "the free atom in PBEsol, in our DFT code (1 atoms): 8 s on 8 vCPUs (AMD EPYC).", "the free atom in HSE06, in our DFT code (1 atoms): 36 s on 8 vCPUs (AMD EPYC).", "the free atom in DD-PBE0, in our DFT code (1 atoms): 92 s on 8 vCPUs (Intel Xeon).", "the guest's own crystal, relaxed in r²SCAN, in our DFT code (1 atoms): 41 s on 8 vCPUs (AMD EPYC).", "the guest's own crystal, relaxed in r²SCAN+rVV10, in our DFT code (1 atoms): 44 s on 8 vCPUs (AMD EPYC).", "the guest's own crystal, relaxed in PBEsol, in our DFT code (1 atoms): 12 s on 8 vCPUs (AMD EPYC)."]}